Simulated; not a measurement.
{"formula": "Ba2Sr3CaS6", "space_group": "C2/m", "property": "band gap", "method": {"name": "HSE06, without phonons or spin–orbit coupling, but for the values that name the coupling", "program": "dft", "known_error": "In our tests on 150 semiconductors to which it gave 1 to 4 eV, HSE06 missed the measured gap by 0.3 eV on average, and was up to about 1 eV too narrow in ionic ones."}, "notes": ["Coordinates of k are in the reciprocal axes of the conventional cell."], "values": {"band_gap_eV": 3.29, "gap_type": "indirect", "valence_top_at": "Γ", "conduction_bottom_at": "zone-boundary point k = (0, 1, 0)", "least_direct_gap_eV": 3.62, "least_direct_gap_at": "zone-boundary point k = (0, 1, 0)", "band_gap_with_spin_orbit_eV": 3.25}, "structure": {"cell": {"a": 7.473, "b": 12.942, "c": 7.46, "beta": 109.53}, "sites": [["Ba", "4g", 0, 0.1667, 0], ["Sr", "2c", 0, 0, 0.5], ["Sr", "4h", 0, 0.3332, 0.5], ["Ca", "2b", 0, 0.5, 0], ["S", "4i", 0.2681, 0, 0.2525], ["S", "8j", 0.2442, 0.3412, 0.2561]], "relaxed_in": "r²SCAN+rVV10", "starting_structure": "a calculated one from the Alexandria database"}, "ground_state": {"method": "r²SCAN+rVV10", "program": "dft", "energy_above_hull_meV_per_atom": 36, "band_gap_eV": 2.68, "magnetic_order": "none"}, "notes_on_the_results": {"notes": ["The gap with spin–orbit coupling is HSE06's, less the 0.04 eV that the coupling takes from the gap in r²SCAN on this structure."]}, "run_times": {"this_property": ["HSE06 single point with band energies (12 atoms, 3×3×3 k-mesh, bands at 4 k-points): 20 s on 16 vCPUs (AMD EPYC).", "r²SCAN single point, 2 runs (12 atoms): 8 s (3×3×3 k-mesh) and 19 s (5×5×5 k-mesh) on 4 vCPUs (AMD EPYC).", "r²SCAN single point with band energies (12 atoms, 3×3×3 k-mesh, bands at 77 k-points): 10 s on 16 vCPUs (AMD EPYC).", "r²SCAN single point with band energies (12 atoms, 3×3×3 k-mesh, bands at 18 k-points): 13 s on 4 vCPUs (AMD EPYC).", "r²SCAN+SOC single point with band energies (12 atoms, 3×3×3 k-mesh, with a search for the band edges over many further k-points): 10 s on 16 vCPUs (AMD EPYC).", "Together these used 13 vCPU-minutes.", "Of these, the runs added for a study of the band edges with spin–orbit coupling (methods run: r²SCAN, r²SCAN+SOC) used 8.0 vCPU-minutes.", "A calculation may also rest on runs that weren't added for it."]}}